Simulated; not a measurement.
{"material": "amorphous La₀.₅Ta₀.₅O₁.₇₁N₀.₁₉ on InAs", "family": "amorphous insulators on silicon, germanium and other cubic channels", "design": {"channel": "InAs", "host": "La", "guest": "Ta", "share": 0.5, "nitrogen": 0.1}, "what": "one periodic stack of amorphous La₀.₅Ta₀.₅O₁.₇₁N₀.₁₉ and InAs(001), with two interfaces", "formula": "In48La24Ta24As40N10O93", "method": "A stack is periodic, with two abrupt interfaces on InAs(001), and has no native oxide, interlayer, hydrogen or fixed charge. Both of the channel's faces end in In. The insulator has just enough extra anions to take the electrons of the faces' cut bonds. The insulator was melted and quenched between the faces by the learned potential PET-MAD, with every mass set to 25 u, under restraints that keep the channel whole, its back bonds free of anions, the anions apart and the film unpolarised. Then r²SCAN relaxed it for up to about eight steps at one k-point, with the channel's inner planes held, and lined up the two sides by the potentials at their atoms. The insulator's edges are medians over 6 cells of the glass alone, which PET-MAD quenched and r²SCAN relaxed. They are from PBE0 with 1/ε∞ of exact exchange, in one snapshot of PET-MAD's zero-point and 300 K vibrations. The channel's edges are HSE06's at r²SCAN's lattice, with the valence edge raised as spin–orbit coupling raises r²SCAN's. The code is our DFT code, but for the channel's lattice and spin–orbit shift and the glass's ε∞, which are VASP's.", "check_against_measurements": {"summary": "This method failed its check, against internal photoemission from one group on 12 channels and photoemission from seven groups on silicon. Between channels, a change in the insulator's conduction edge over the channel's valence edge was 0.68 eV off (root mean square), where 0.5 was allowed and predicting no change gives 0.70. A change of insulator was 0.69 eV off for electrons, against 0.64, and 0.87 for holes, against 0.92. Without silica, both were about twice as far off as predicting no change. Against internal photoemission, the conduction edges of insulators other than silica lay 0.5 eV too low on silicon, on average, and 0.5 eV too high on germanium. Barriers for holes were 0.7 eV too high on average, and Al₂O₃'s and HfO₂'s on silicon 0.9 to 2.3 eV too high. Nine of the alloy channels weren't compared, SiGe among them. The channel's gap, which the barrier for electrons subtracts, is unchecked, as are the density, the permittivity and the bonds.", "properties": {}}, "caveats": ["The potential feels no long-range field, and it sets where the ions near the interface end up, and so the interface's dipole. Melting eight pairs again in r²SCAN moved their mean barriers by up to 0.7 eV, and the standard errors leave that out.", "A stack has a gap if r²SCAN gives it over 0.3 eV at its one k-point. The others are averaged in, and the mean is unsound if they are the majority.", "By our own rule, a cell is partly crystallised if its cations' strongest Bragg peak is over half a perfect crystal's. Glassy ones have 0.15 to 0.4 of it, and some lie between.", "The hybrid's gaps of these glasses can miss those of real films by about 2 eV either way. Silica's is 9.9 eV against a measured 8.9 (Afanas'ev and Stesmans, 2000)."], "this_stack": {"electron_barrier_ev": 3.003, "hole_barrier_ev": 1.693, "r2scan_gap_at_one_k_point_ev": 1.348}, "mean_of_all_stacks": {"electron_barrier_ev": 3.13, "hole_barrier_ev": 1.565, "percent_with_a_gap": 100.0}, "partly_crystallised": false, "strongest_bragg_peak_of_the_cations": 0.189, "mean_atom_of_the_channel_faces": {"bonds_to_insulator_anions": 2.062, "bonds_to_insulator_cations": 0.0, "bonds_along_the_face": 0.125, "share_with_under_four_bonds": 0.062}, "largest_force_left_ev_angstrom": 0.188, "quench_ps": 13.8, "structure_from_learned_potential": {"lattice_angstrom": [[12.219, 0.0, 0.0], [0.0, 12.219, 0.0], [0.0, 0.0, 33.904]], "sites_fractional": [["In", 0.9958, 0.9994, 0.4432], ["In", 0.2049, 0.2085, 0.4371], ["In", 0.9766, 0.4874, 0.4481], ["In", 0.2675, 0.7832, 0.4603], ["In", 0.491, 0.9935, 0.4447], ["In", 0.7604, 0.2863, 0.4373], ["In", 0.4809, 0.5273, 0.4459], ["In", 0.7769, 0.788, 0.4633], ["As", 0.1192, 0.3776, 0.4037], ["As", 0.3766, 0.1294, 0.403], ["As", 0.1313, 0.8706, 0.4068], ["As", 0.3613, 0.6513, 0.4041], ["As", 0.6138, 0.4029, 0.4007], ["As", 0.8745, 0.1343, 0.402], ["As", 0.6368, 0.874, 0.4082], ["As", 0.8751, 0.6431, 0.4086], ["In", 0.0014, 0.2518, 0.3571], ["In", 0.2496, 0.9971, 0.3594], ["In", 0.0032, 0.7497, 0.3603], ["In", 0.2536, 0.5044, 0.3601], ["In", 0.5055, 0.2575, 0.359], ["In", 0.7499, 0.0011, 0.36], ["In", 0.5071, 0.7557, 0.3603], ["In", 0.7591, 0.5161, 0.3598], ["As", 0.125, 0.125, 0.3153], ["As", 0.375, 0.375, 0.3153], ["As", 0.125, 0.625, 0.3153], ["As", 0.375, 0.875, 0.3153], ["As", 0.625, 0.125, 0.3153], ["As", 0.875, 0.375, 0.3153], ["As", 0.625, 0.625, 0.3153], ["As", 0.875, 0.875, 0.3153], ["In", 0.0, 0.0, 0.2703], ["In", 0.25, 0.25, 0.2703], ["In", 0.0, 0.5, 0.2703], ["In", 0.25, 0.75, 0.2703], ["In", 0.5, 0.0, 0.2703], ["In", 0.75, 0.25, 0.2703], ["In", 0.5, 0.5, 0.2703], ["In", 0.75, 0.75, 0.2703], ["As", 0.125, 0.375, 0.2252], ["As", 0.375, 0.125, 0.2252], ["As", 0.125, 0.875, 0.2252], ["As", 0.375, 0.625, 0.2252], ["As", 0.625, 0.375, 0.2252], ["As", 0.875, 0.125, 0.2252], ["As", 0.625, 0.875, 0.2252], ["As", 0.875, 0.625, 0.2252], ["In", 0.0, 0.25, 0.1802], ["In", 0.25, 0.0, 0.1802], ["In", 0.0, 0.75, 0.1802], ["In", 0.25, 0.5, 0.1802], ["In", 0.5, 0.25, 0.1802], ["In", 0.75, 0.0, 0.1802], ["In", 0.5, 0.75, 0.1802], ["In", 0.75, 0.5, 0.1802], ["As", 0.125, 0.125, 0.1351], ["As", 0.375, 0.375, 0.1351], ["As", 0.125, 0.625, 0.1351], ["As", 0.375, 0.875, 0.1351], ["As", 0.625, 0.125, 0.1351], ["As", 0.875, 0.375, 0.1351], ["As", 0.625, 0.625, 0.1351], ["As", 0.875, 0.875, 0.1351], ["In", 0.0056, 0.9942, 0.0907], ["In", 0.2432, 0.2574, 0.0895], ["In", 0.0101, 0.4858, 0.0909], ["In", 0.2483, 0.7538, 0.0917], ["In", 0.4994, 0.9995, 0.0897], ["In", 0.7497, 0.2542, 0.0901], ["In", 0.5061, 0.4934, 0.0907], ["In", 0.7471, 0.7567, 0.0907], ["As", 0.1043, 0.3508, 0.0403], ["As", 0.371, 0.1264, 0.0451], ["As", 0.1322, 0.8761, 0.0425], ["As", 0.3743, 0.6231, 0.0512], ["As", 0.6309, 0.3761, 0.0421], ["As", 0.8795, 0.123, 0.0493], ["As", 0.6294, 0.8829, 0.0409], ["As", 0.8831, 0.6256, 0.0525], ["In", 0.9708, 0.1686, 0.9816], ["In", 0.2366, 0.0224, 0.9968], ["In", 0.0265, 0.7174, 0.0068], ["In", 0.2406, 0.4935, 0.0137], ["In", 0.523, 0.2193, 0.0029], ["In", 0.7545, 0.0213, 0.9984], ["In", 0.511, 0.7309, 0.0079], ["In", 0.752, 0.5275, 0.0048], ["O", 0.0731, 0.1427, 0.7893], ["O", 0.2342, 0.2647, 0.8271], ["O", 0.571, 0.4011, 0.9272], ["N", 0.2389, 0.7133, 0.5161], ["La", 0.3633, 0.1866, 0.5906], ["La", 0.0126, 0.9443, 0.9173], ["La", 0.3827, 0.1981, 0.7092], ["O", 0.2908, 0.7013, 0.883], ["O", 0.8588, 0.5366, 0.6836], ["O", 0.548, 0.6805, 0.7734], ["O", 0.4985, 0.0308, 0.7405], ["Ta", 0.4315, 0.0344, 0.7904], ["O", 0.9918, 0.6801, 0.6401], ["La", 0.1538, 0.6105, 0.9146], ["O", 0.7217, 0.133, 0.5354], ["O", 0.7948, 0.638, 0.4991], ["O", 0.1787, 0.8388, 0.9199], ["O", 0.4997, 0.6415, 0.8567], ["O", 0.1332, 0.5694, 0.567], ["O", 0.5641, 0.9996, 0.8217], ["O", 0.3443, 0.9696, 0.9521], ["O", 0.4557, 0.1773, 0.8309], ["Ta", 0.7018, 0.687, 0.7641], ["O", 0.7309, 0.7055, 0.8968], ["Ta", 0.5977, 0.1863, 0.5096], ["O", 0.0346, 0.3512, 0.5565], ["O", 0.8178, 0.6505, 0.7975], ["Ta", 0.2249, 0.5611, 0.5161], ["N", 0.4212, 0.4387, 0.8227], ["O", 0.0606, 0.462, 0.6335], ["O", 0.53, 0.0425, 0.504], ["O", 0.2139, 0.4826, 0.8641], ["O", 0.7252, 0.0898, 0.7813], ["O", 0.077, 0.4031, 0.9202], ["O", 0.9572, 0.1282, 0.5362], ["La", 0.4433, 0.5066, 0.7481], ["O", 0.1003, 0.9395, 0.5406], ["O", 0.8822, 0.3636, 0.7749], ["N", 0.8633, 0.9913, 0.6668], ["O", 0.2867, 0.0374, 0.8358], ["O", 0.6563, 0.3406, 0.5188], ["O", 0.2792, 0.6391, 0.809], ["Ta", 0.9145, 0.4283, 0.9229], ["Ta", 0.8298, 0.1368, 0.659], ["Ta", 0.1025, 0.0852, 0.5273], ["N", 0.8441, 0.4003, 0.4764], ["O", 0.1073, 0.1771, 0.8816], ["La", 0.1104, 0.3248, 0.7698], ["O", 0.703, 0.8342, 0.7822], ["Ta", 0.1457, 0.1054, 0.8343], ["La", 0.0844, 0.7702, 0.5754], ["O", 0.3011, 0.6402, 0.7322], ["O", 0.0635, 0.4229, 0.7045], ["Ta", 0.5136, 0.4261, 0.6463], ["O", 0.3451, 0.112, 0.6505], ["O", 0.1441, 0.6109, 0.9815], ["O", 0.5763, 0.8872, 0.6721], ["Ta", 0.7385, 0.4952, 0.5044], ["La", 0.7541, 0.7032, 0.5703], ["La", 0.2918, 0.9302, 0.6412], ["O", 0.4729, 0.9897, 0.5959], ["Ta", 0.7037, 0.5701, 0.685], ["Ta", 0.6005, 0.9735, 0.6279], ["O", 0.6603, 0.1006, 0.6473], ["N", 0.4106, 0.8892, 0.8803], ["O", 0.3314, 0.1458, 0.7696], ["N", 0.3953, 0.8812, 0.791], ["La", 0.5133, 0.8709, 0.5337], ["N", 0.387, 0.5143, 0.9093], ["O", 0.6641, 0.1521, 0.9781], ["Ta", 0.1579, 0.3386, 0.8755], ["La", 0.9987, 0.8566, 0.6847], ["O", 0.5521, 0.7295, 0.5795], ["O", 0.0891, 0.5253, 0.7819], ["O", 0.4435, 0.7389, 0.9506], ["O", 0.3016, 0.2952, 0.9018], ["O", 0.5084, 0.3045, 0.7628], ["Ta", 0.1733, 0.6429, 0.7659], ["O", 0.9673, 0.5714, 0.889], ["O", 0.6228, 0.6217, 0.9847], ["O", 0.1955, 0.3074, 0.6229], ["O", 0.1052, 0.0765, 0.9635], ["N", 0.8415, 0.5442, 0.9503], ["O", 0.6915, 0.833, 0.5168], ["O", 0.4216, 0.3877, 0.6869], ["Ta", 0.0967, 0.308, 0.6685], ["Ta", 0.3659, 0.5595, 0.8543], ["Ta", 0.1397, 0.4178, 0.5843], ["O", 0.2112, 0.1566, 0.5548], ["Ta", 0.4103, 0.3727, 0.9325], ["O", 0.6219, 0.0893, 0.8892], ["O", 0.4068, 0.8701, 0.4756], ["La", 0.9161, 0.8597, 0.8085], ["O", 0.6813, 0.6546, 0.6365], ["O", 0.8179, 0.9873, 0.8493], ["O", 0.0695, 0.6552, 0.7138], ["O", 0.8297, 0.1785, 0.605], ["Ta", 0.513, 0.673, 0.6293], ["O", 0.1163, 0.8761, 0.6309], ["O", 0.1109, 0.5299, 0.4831], ["O", 0.9029, 0.897, 0.7434], ["O", 0.8856, 0.9156, 0.479], ["N", 0.1216, 0.0991, 0.4717], ["La", 0.2439, 0.8399, 0.834], ["O", 0.9728, 0.2236, 0.6641], ["O", 0.0772, 0.9665, 0.8447], ["O", 0.4758, 0.2189, 0.9419], ["O", 0.8746, 0.0358, 0.9539], ["O", 0.533, 0.5924, 0.6834], ["Ta", 0.7001, 0.0783, 0.8383], ["O", 0.9059, 0.8017, 0.5666], ["La", 0.6899, 0.2479, 0.9179], ["O", 0.9418, 0.7841, 0.8764], ["O", 0.823, 0.4028, 0.8812], ["O", 0.5013, 0.3162, 0.6094], ["O", 0.1106, 0.7725, 0.7847], ["La", 0.9131, 0.4871, 0.8204], ["O", 0.5879, 0.539, 0.4946], ["Ta", 0.3409, 0.8321, 0.9238], ["O", 0.4636, 0.2447, 0.5317], ["O", 0.2733, 0.4188, 0.5554], ["O", 0.3598, 0.3952, 0.9829], ["La", 0.4215, 0.814, 0.7239], ["O", 0.3625, 0.5064, 0.4931], ["O", 0.2791, 0.9013, 0.7035], ["La", 0.5466, 0.8126, 0.8337], ["O", 0.737, 0.7172, 0.711], ["O", 0.7689, 0.1758, 0.7091], ["La", 0.8364, 0.9712, 0.5439], ["La", 0.5771, 0.5935, 0.9198], ["O", 0.8855, 0.2952, 0.9504], ["O", 0.7688, 0.4938, 0.5579], ["O", 0.9437, 0.7685, 0.9538], ["La", 0.7257, 0.2759, 0.7665], ["O", 0.6763, 0.5292, 0.7393], ["O", 0.6948, 0.908, 0.5928], ["Ta", 0.3891, 0.2966, 0.8017], ["Ta", 0.8736, 0.6854, 0.9128], ["La", 0.4792, 0.4326, 0.5438], ["O", 0.7287, 0.2275, 0.8414], ["O", 0.3009, 0.3658, 0.7586], ["La", 0.4242, 0.0891, 0.8938], ["N", 0.4618, 0.536, 0.6095], ["O", 0.0442, 0.3576, 0.8387], ["O", 0.3984, 0.761, 0.6456], ["O", 0.1804, 0.2336, 0.7033], ["Ta", 0.0068, 0.5653, 0.675], ["La", 0.7287, 0.9751, 0.7272], ["O", 0.6646, 0.4288, 0.6617], ["O", 0.6263, 0.1885, 0.4562], ["La", 0.8459, 0.2844, 0.554]]}, "structure_after_r2scan": {"lattice_angstrom": [[12.219, 0.0, 0.0], [0.0, 12.219, 0.0], [0.0, 0.0, 33.904]], "sites_fractional": [["In", 0.9919, 0.9958, 0.4461], ["In", 0.2022, 0.2048, 0.4406], ["In", 0.9721, 0.4806, 0.4489], ["In", 0.26, 0.7788, 0.4594], ["In", 0.4843, 0.9895, 0.4426], ["In", 0.7573, 0.2847, 0.4374], ["In", 0.479, 0.5249, 0.4479], ["In", 0.7695, 0.7822, 0.4642], ["As", 0.1171, 0.3722, 0.4047], ["As", 0.372, 0.1305, 0.4029], ["As", 0.1264, 0.8713, 0.4067], ["As", 0.3592, 0.6471, 0.4044], ["As", 0.6122, 0.4045, 0.4008], ["As", 0.8728, 0.1318, 0.4034], ["As", 0.6335, 0.8706, 0.4078], ["As", 0.8745, 0.6406, 0.4094], ["In", 0.9991, 0.2484, 0.3578], ["In", 0.2474, 0.9967, 0.3599], ["In", 0.0011, 0.7478, 0.3607], ["In", 0.2506, 0.5006, 0.3609], ["In", 0.5051, 0.2566, 0.3599], ["In", 0.7483, 0.9995, 0.3608], ["In", 0.5046, 0.753, 0.3607], ["In", 0.7589, 0.516, 0.3603], ["As", 0.125, 0.125, 0.3153], ["As", 0.375, 0.375, 0.3153], ["As", 0.125, 0.625, 0.3153], ["As", 0.375, 0.875, 0.3153], ["As", 0.625, 0.125, 0.3153], ["As", 0.875, 0.375, 0.3153], ["As", 0.625, 0.625, 0.3153], ["As", 0.875, 0.875, 0.3153], ["In", 0.0, 0.0, 0.2703], ["In", 0.25, 0.25, 0.2703], ["In", 0.0, 0.5, 0.2703], ["In", 0.25, 0.75, 0.2703], ["In", 0.5, 0.0, 0.2703], ["In", 0.75, 0.25, 0.2703], ["In", 0.5, 0.5, 0.2703], ["In", 0.75, 0.75, 0.2703], ["As", 0.125, 0.375, 0.2252], ["As", 0.375, 0.125, 0.2252], ["As", 0.125, 0.875, 0.2252], ["As", 0.375, 0.625, 0.2252], ["As", 0.625, 0.375, 0.2252], ["As", 0.875, 0.125, 0.2252], ["As", 0.625, 0.875, 0.2252], ["As", 0.875, 0.625, 0.2252], ["In", 0.0, 0.25, 0.1802], ["In", 0.25, 0.0, 0.1802], ["In", 0.0, 0.75, 0.1802], ["In", 0.25, 0.5, 0.1802], ["In", 0.5, 0.25, 0.1802], ["In", 0.75, 0.0, 0.1802], ["In", 0.5, 0.75, 0.1802], ["In", 0.75, 0.5, 0.1802], ["As", 0.125, 0.125, 0.1351], ["As", 0.375, 0.375, 0.1351], ["As", 0.125, 0.625, 0.1351], ["As", 0.375, 0.875, 0.1351], ["As", 0.625, 0.125, 0.1351], ["As", 0.875, 0.375, 0.1351], ["As", 0.625, 0.625, 0.1351], ["As", 0.875, 0.875, 0.1351], ["In", 0.0054, 0.994, 0.0902], ["In", 0.2442, 0.2557, 0.0889], ["In", 0.0108, 0.4853, 0.091], ["In", 0.2497, 0.7518, 0.0915], ["In", 0.4987, 0.9994, 0.0893], ["In", 0.7498, 0.2535, 0.0897], ["In", 0.5068, 0.4919, 0.0902], ["In", 0.7474, 0.7561, 0.0906], ["As", 0.1015, 0.3476, 0.041], ["As", 0.3694, 0.1232, 0.0448], ["As", 0.1305, 0.872, 0.043], ["As", 0.3733, 0.6196, 0.0509], ["As", 0.6282, 0.3712, 0.0415], ["As", 0.8795, 0.1231, 0.0492], ["As", 0.6284, 0.8808, 0.0413], ["As", 0.881, 0.6226, 0.0536], ["In", 0.9658, 0.1609, 0.9799], ["In", 0.2346, 0.0165, 0.9971], ["In", 0.0242, 0.712, 0.0076], ["In", 0.2402, 0.4881, 0.0141], ["In", 0.5208, 0.2137, 0.0015], ["In", 0.7515, 0.0186, 0.9988], ["In", 0.511, 0.7278, 0.0082], ["In", 0.7504, 0.5226, 0.0056], ["O", 0.056, 0.1355, 0.7918], ["O", 0.2191, 0.2588, 0.829], ["O", 0.5646, 0.3904, 0.9289], ["N", 0.2306, 0.7082, 0.5145], ["La", 0.3574, 0.1881, 0.5917], ["La", 0.0071, 0.9326, 0.9188], ["La", 0.3619, 0.1987, 0.71], ["O", 0.2827, 0.6909, 0.8869], ["O", 0.8517, 0.545, 0.6806], ["O", 0.5346, 0.6728, 0.7742], ["O", 0.4523, 0.0155, 0.7372], ["Ta", 0.4048, 0.0255, 0.79], ["O", 0.01, 0.6781, 0.6424], ["La", 0.1397, 0.6029, 0.9158], ["O", 0.7233, 0.1275, 0.5299], ["O", 0.7884, 0.6295, 0.4973], ["O", 0.1722, 0.8317, 0.922], ["O", 0.4895, 0.633, 0.8584], ["O", 0.1363, 0.5637, 0.5672], ["O", 0.5408, 0.9924, 0.8185], ["O", 0.3404, 0.9585, 0.9537], ["O", 0.4382, 0.1704, 0.8307], ["Ta", 0.6885, 0.6785, 0.7647], ["O", 0.7254, 0.6954, 0.8997], ["Ta", 0.5948, 0.1833, 0.5081], ["O", 0.0284, 0.3461, 0.5597], ["O", 0.8042, 0.6403, 0.7988], ["Ta", 0.2208, 0.5562, 0.5162], ["N", 0.4091, 0.4323, 0.8234], ["O", 0.0672, 0.4619, 0.6356], ["O", 0.5247, 0.0415, 0.5004], ["O", 0.204, 0.4752, 0.8673], ["O", 0.7018, 0.0771, 0.7766], ["O", 0.068, 0.395, 0.9231], ["O", 0.9615, 0.126, 0.539], ["La", 0.4291, 0.5013, 0.7491], ["O", 0.0577, 0.9214, 0.5342], ["O", 0.8759, 0.3499, 0.7751], ["N", 0.8854, 0.9856, 0.6695], ["O", 0.2716, 0.0296, 0.8358], ["O", 0.6545, 0.336, 0.5201], ["O", 0.2652, 0.6303, 0.8132], ["Ta", 0.9063, 0.4177, 0.923], ["Ta", 0.832, 0.1213, 0.6576], ["Ta", 0.0988, 0.0644, 0.5301], ["N", 0.8427, 0.3921, 0.4778], ["O", 0.0936, 0.1698, 0.8838], ["La", 0.0917, 0.316, 0.7709], ["O", 0.6938, 0.8256, 0.7838], ["Ta", 0.1305, 0.0986, 0.8361], ["La", 0.0685, 0.757, 0.5755], ["O", 0.2851, 0.6355, 0.7357], ["O", 0.0471, 0.4167, 0.7055], ["Ta", 0.5027, 0.433, 0.6472], ["O", 0.3413, 0.1068, 0.6508], ["O", 0.1427, 0.6059, 0.983], ["O", 0.5526, 0.8497, 0.6641], ["Ta", 0.736, 0.4868, 0.5057], ["La", 0.7337, 0.6971, 0.5697], ["La", 0.2806, 0.9313, 0.6349], ["O", 0.4717, 0.9922, 0.5942], ["Ta", 0.6957, 0.5727, 0.684], ["Ta", 0.5937, 0.9539, 0.6267], ["O", 0.6639, 0.062, 0.6552], ["N", 0.4001, 0.8801, 0.881], ["O", 0.3094, 0.1452, 0.7709], ["N", 0.3673, 0.8714, 0.7907], ["La", 0.504, 0.8729, 0.5317], ["N", 0.3811, 0.5032, 0.9112], ["O", 0.6615, 0.1471, 0.9774], ["Ta", 0.147, 0.3304, 0.8772], ["La", 0.0316, 0.8542, 0.6895], ["O", 0.5324, 0.7471, 0.5832], ["O", 0.0725, 0.5148, 0.7857], ["O", 0.4422, 0.7319, 0.9517], ["O", 0.2894, 0.2878, 0.9048], ["O", 0.492, 0.2963, 0.7623], ["Ta", 0.1583, 0.6318, 0.7704], ["O", 0.9537, 0.5583, 0.8886], ["O", 0.6221, 0.6177, 0.9861], ["O", 0.1911, 0.2998, 0.6236], ["O", 0.1013, 0.0682, 0.965], ["N", 0.8443, 0.5352, 0.9529], ["O", 0.6798, 0.8244, 0.516], ["O", 0.4089, 0.3892, 0.6872], ["Ta", 0.0855, 0.306, 0.6678], ["Ta", 0.3561, 0.5494, 0.8565], ["Ta", 0.1376, 0.4123, 0.5855], ["O", 0.2142, 0.0911, 0.5648], ["Ta", 0.4029, 0.3617, 0.9341], ["O", 0.6097, 0.0802, 0.8859], ["O", 0.398, 0.868, 0.4736], ["La", 0.9006, 0.8395, 0.8111], ["O", 0.6697, 0.6567, 0.6363], ["O", 0.7977, 0.9753, 0.846], ["O", 0.0605, 0.6467, 0.7184], ["O", 0.8133, 0.145, 0.6021], ["Ta", 0.4968, 0.6828, 0.6324], ["O", 0.1115, 0.8794, 0.6234], ["O", 0.1085, 0.5193, 0.4834], ["O", 0.9054, 0.8806, 0.7459], ["O", 0.873, 0.914, 0.4781], ["N", 0.1242, 0.0906, 0.475], ["La", 0.2244, 0.8308, 0.8381], ["O", 0.9615, 0.2276, 0.6564], ["O", 0.0637, 0.9589, 0.8478], ["O", 0.4684, 0.2071, 0.9417], ["O", 0.8708, 0.0269, 0.9547], ["O", 0.5224, 0.5924, 0.6837], ["Ta", 0.683, 0.0674, 0.8339], ["O", 0.8896, 0.786, 0.5671], ["La", 0.6826, 0.2391, 0.9143], ["O", 0.9413, 0.7708, 0.8786], ["O", 0.804, 0.393, 0.8837], ["O", 0.4939, 0.3205, 0.6105], ["O", 0.0954, 0.761, 0.7891], ["La", 0.8919, 0.4733, 0.8218], ["O", 0.5844, 0.5334, 0.4968], ["Ta", 0.3354, 0.8211, 0.9251], ["O", 0.4625, 0.2383, 0.533], ["O", 0.27, 0.4036, 0.5557], ["O", 0.3571, 0.3849, 0.9854], ["La", 0.3814, 0.8137, 0.7232], ["O", 0.3587, 0.5016, 0.4937], ["O", 0.2263, 0.8892, 0.6979], ["La", 0.5262, 0.8029, 0.8306], ["O", 0.7219, 0.7183, 0.712], ["O", 0.7771, 0.1689, 0.7075], ["La", 0.8369, 0.9654, 0.5458], ["La", 0.5696, 0.5835, 0.9209], ["O", 0.8762, 0.2839, 0.95], ["O", 0.7679, 0.4889, 0.5588], ["O", 0.938, 0.7597, 0.9558], ["La", 0.7179, 0.2637, 0.7625], ["O", 0.6696, 0.5255, 0.7384], ["O", 0.6945, 0.9006, 0.5917], ["Ta", 0.3745, 0.2906, 0.8018], ["Ta", 0.8673, 0.6744, 0.915], ["La", 0.4758, 0.4279, 0.5459], ["O", 0.7177, 0.2154, 0.8374], ["O", 0.2846, 0.3631, 0.7595], ["La", 0.4154, 0.0781, 0.8931], ["N", 0.4582, 0.5418, 0.609], ["O", 0.0284, 0.3524, 0.8427], ["O", 0.3669, 0.7522, 0.6466], ["O", 0.1608, 0.2262, 0.7039], ["Ta", 0.0038, 0.5622, 0.6771], ["La", 0.7457, 0.9558, 0.7252], ["O", 0.6549, 0.4315, 0.6611], ["O", 0.6171, 0.1952, 0.4545], ["La", 0.8417, 0.2731, 0.5565]]}, "definitions": "The barrier for holes is the channel's valence edge less the insulator's, and that for electrons is the insulator's conduction edge less the channel's. By our own rule, the glass's valence edge passes over one filled level for every 20 anions, which in oxides usually puts it 0.2 to 0.7 eV under the highest, and with nitrogen can put it further. Its conduction edge passes over up to as many empty levels that are spread over fewer than ten atoms.", "run_times": ["r²SCAN and HSE06 on the channel's crystal in our DFT code (8 atoms): 52 s on 16 vCPUs (AMD EPYC).", "melt, quench and vibrations of the glass with PET-MAD, 6 runs (93 atoms): 976 to 1,586 s each on 4 vCPUs (Intel Xeon).", "r²SCAN relaxation of the glass in our DFT code, 6 runs (93 atoms): 315 to 918 s each on 16 vCPUs (Intel Xeon).", "levels of the glass in our DFT code, once with HSE06 and twice with dielectric-dependent PBE0, 6 runs (93 atoms): 209 to 682 s each on 16 vCPUs (AMD EPYC, Intel Xeon).", "melt and quench of the insulator on the channel with PET-MAD, 10 runs (239 atoms): 629 to 1,453 s each on 16 vCPUs (AMD EPYC, Intel Xeon).", "r²SCAN relaxation of the stack in our DFT code, 10 runs (239 atoms): 342 to 2,094 s each on 16 vCPUs (AMD EPYC, Intel Xeon)."]}